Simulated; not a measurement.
{"formula": "H9Si3N", "space_group": "P-1", "property": "band gap under pressure", "method": {"name": "r²SCAN+rVV10, from cells of slightly less and more volume with the shape and atoms relaxed, at 0 K", "program": "dft", "known_error": "In our tests of r²SCAN on nine mostly stiff crystals without moments, the gap's dE/d ln V was on average 1.0 eV from the measured one and its dE/dP 7 meV per GPa, though a soft crystal's error per GPa can be many times that."}, "notes": ["The remaining notes are on the crystal's structure and ground state.", "In a crystal of molecules, the gap in r²SCAN+rVV10 was typically 35 to 45% narrower than by G₀W₀ in our tests."], "caution": "Some of these results are doubtful; see the notes after them.", "structure": {"cell": {"a": 6.681, "b": 6.782, "c": 7.748, "alpha": 93.28, "beta": 99.69, "gamma": 119.57}, "sites": [["N", "2i", -0.0008, 0.0148, 0.2515], ["H", "2i", 0.1306, 0.6804, 0.7465], ["H", "2i", 0.2241, 0.4211, 0.148], ["H", "2i", 0.1916, 0.7932, 0.4151], ["H", "2i", 0.1823, 0.7955, 0.1047], ["H", "2i", 0.2367, 0.4231, 0.46], ["H", "2i", 0.3102, 0.4221, 0.8103], ["H", "2i", 0.4153, 0.1765, 0.6573], ["H", "2i", 0.4257, 0.1822, 0.9689], ["H", "2i", 0.4464, 0.148, 0.3151], ["Si", "2i", 0.086, 0.3037, 0.28], ["Si", "2i", 0.2107, 0.9346, 0.2719], ["Si", "2i", 0.2976, 0.1969, 0.7985]], "relaxed_in": "r²SCAN+rVV10", "starting_structure": "a measured one from the Crystallography Open Database"}, "values": {"gap_slope_with_pressure_meV_per_GPa": null, "gap_slope_with_log_volume_eV": null, "least_direct_gap_slope_with_log_volume_eV": null, "hydrostatic_bulk_modulus_GPa": null}, "ground_state": {"method": "r²SCAN+rVV10", "program": "dft", "energy_above_hull_meV_per_atom": 28, "band_gap_eV": 4.37, "magnetic_order": "none"}, "notes_on_the_results": {"notes": ["Under pressure the cell's shape doesn't follow smoothly, so the numbers that follow may be far off, and don't count as results. With 2% less and more volume (steps of 0.02 in ln V), and the shape and atoms relaxed, the pressure changes by +0.16 and −0.14 GPa, which is a bulk modulus of 7.6 GPa. Each 1% of volume changes a by 0.28%, b by 0.27% and c by 0.46%, and the angles too. The r²SCAN+rVV10 gap changes by −22 meV when squeezed and by +23 meV when stretched, so dE/d ln V is 1.13 eV and dE/dP is −149.0 meV per GPa. The least direct gap changes by +2 meV when squeezed and by −1 meV when stretched, so its dE/d ln V is −0.09 eV and its dE/dP is 11.6 meV per GPa.", "Its elastic constants didn't settle whether the structure is mechanically stable, and these results are for it with its symmetry kept.", "The remaining notes are on the crystal's structure and ground state.", "Its volume ends 9% smaller than in the measured structure from which it began. The calculation leaves out thermal and zero-point expansion."]}, "run_times": {"this_property": ["r²SCAN+rVV10 relaxation in a fixed cell, 11 runs (26 atoms, 144 k-points): from 6 s (1 step) to 38 s (3 steps) on 16 vCPUs, summing to 3.9 min.", "r²SCAN+rVV10 single point with band energies, 3 runs (26 atoms, 48 k-points): from 15 s (bands at 65 k-points) to 17 s (bands at 95 k-points) on 16 vCPUs (Intel Xeon), summing to 48 s.", "Together these used 74 vCPU-minutes."]}}